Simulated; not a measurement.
{"formula": "TlAgSnBr6", "space_group": "P-31c", "property": "relaxed structure and formation energy", "method": {"name": "r²SCAN+rVV10", "program": "our DFT code"}, "notes": ["A learned potential took the relaxation's first steps, and DFT finished it. No distortion of lower symmetry was looked for, except any that an order of spins or orbitals brings, so the crystal may be unstable against one.", "The values with spin–orbit coupling rest on a further run, with no atom moved. All the others leave it out. In our tests on six compounds, our DFT code and VASP differed by 0.01 eV per atom on average in the coupling's effect on the formation energy.", "The hull is built from a list of measured and predicted phases of these elements, in the same method. Most of those were relaxed by a learned potential and then loosely by DFT, which in a few left the potential's cell as it was.", "In our tests the cohesive energies of 22 transition metals missed by 0.4 eV per atom on average, and a compound carries its elements' errors in proportion.", "Without spin–orbit coupling, which lowers free atoms of Tl, Pb, Bi and Po, the cohesive energy is too high.", "The formation energy is relative to hcp Tl, fcc Ag, grey Sn and solid Br₂.", "Our list of phases has no other structure of this formula, so none was compared.", "r²SCAN+rVV10 puts Cu's and Ag's filled d levels too high, so such a compound's gap is typically 1 to 2 eV too narrow, and can close."], "values": {"formation_energy_eV_per_atom": -0.705, "energy_above_hull_meV_per_atom": 55, "cohesive_energy_eV_per_atom": 2.69, "band_gap_eV": 1.23, "gap_is_direct": false, "least_direct_gap_eV": 1.3, "density_g_per_cm3": 5.04, "volume_Å3_per_atom": 33.34, "magnetic_order": "none", "formation_energy_with_spin_orbit_eV_per_atom": -0.682, "band_gap_with_spin_orbit_eV": 1.21, "least_direct_gap_with_spin_orbit_eV": 1.25, "dimensions_of_bonding": 3, "is_polar": false, "nearest_neighbours_Å": {"Sn–Br": 2.63, "Ag–Br": 2.85, "Tl–Br": 3.22}, "neighbours": {"Tl": "6 Br at 3.22 Å [TlBr₆ octahedron]", "Ag": "6 Br at 2.85 Å [AgBr₆ octahedron, angles 79 to 95°]", "Sn": "6 Br at 2.63 Å [SnBr₆ octahedron, angles 86 to 95°]", "Br": "1 Sn at 2.63 Å, 1 Ag at 2.85 Å (Sn–Br–Ag 97°) and 1 Tl at 3.22 Å"}, "lowest_mixture_of_other_formulas": [{"formula": "Ag2SnBr6", "space_group": "R-3", "share_of_atoms": 0.5, "formation_energy_eV_per_atom": -0.624, "structure_is_from": "our own calculations"}, {"formula": "Tl2SnBr6", "space_group": "P2_1/c", "share_of_atoms": 0.5, "formation_energy_eV_per_atom": -0.897, "structure_is_from": "Alexandria"}], "energy_above_that_mixture_meV_per_atom": 55}, "structure": {"cell": {"a": 7.139, "c": 13.594}, "sites": [["Tl", "2b", 0, 0, 0], ["Ag", "2c", "1/3", "2/3", 0.25], ["Sn", "2d", "2/3", "1/3", 0.25], ["Br", "12i", 0.0231, 0.3799, 0.6368]], "relaxed_in": "r²SCAN+rVV10", "before_relaxation": {"source": "a calculated one from the Alexandria database", "space_group": "P-31c", "cell": {"a": 7.285, "c": 14.103}, "sites": [["Tl", "2b", 0, 0, 0], ["Ag", "2c", "1/3", "2/3", 0.25], ["Sn", "2d", "2/3", "1/3", 0.25], ["Br", "12i", 0.0244, 0.3802, 0.6403]]}}, "notes_on_the_results": {"notes": ["Through its 6 Br, Tl shares corners with 6 Ag and 6 Sn. Through its 6 Br, Ag shares edges with 3 Sn, and corners with 6 Tl. Through its 6 Br, Sn shares edges with 3 Ag, and corners with 6 Tl.", "No moments survive from a start with parallel spins.", "The band gap is indirect, from a point near k = (0.33, 0.33, 0.33) to M. The least direct gap lies at a point near k = (0.33, 0.33, 0.36). Here k is in the reciprocal axes of the conventional cell."], "on_the_method": {"known_error": "On compounds with a large volume per atom in our tests, it missed measured formation enthalpies by 0.06 eV per atom and volumes by 1.7% on average. Its competing phases and elements may have used any of our builds. Put on one zero, their energies agreed within 0.13 meV per atom in nine of ten, but about one magnetic run in fifty ended in another state."}}, "run_times": {"relaxation_and_ground_state": ["The learned potential PET-MAD, first guess at the structure, which DFT may not use (18 atoms): 9 s on 4 vCPUs (AMD EPYC).", "Our DFT code, r²SCAN+rVV10 single point (18 atoms, 32 k-points, spin-polarised): 14 s on 16 vCPUs (Intel Xeon).", "Our DFT code, r²SCAN+rVV10 single point (18 atoms, 12 k-points): 16 s on 4 vCPUs (Intel Xeon).", "Our DFT code, r²SCAN+rVV10 relaxation, 2 runs (18 atoms): 12 s (75 k-points, 2 steps) and 25 s (32 k-points, 7 steps) on 16 vCPUs (Intel Xeon).", "Our DFT code, r²SCAN+rVV10 single point with band energies, 2 runs (18 atoms, 32 k-points): 11 s (bands at 30 k-points) and 12 s (bands at 13 k-points) on 16 vCPUs (Intel Xeon).", "Our DFT code, r²SCAN+rVV10+SOC single point with band energies (18 atoms, 12 k-points, bands at 10 k-points): 43 s on 16 vCPUs (Intel Xeon).", "Together these used 33 vCPU-minutes."]}}